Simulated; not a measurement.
{"series": "surface segregation, as the strain changes (dopant: As; crystal: Si; face: (001)-2×1; cover: H)", "what_changes": "the strain", "about": "These values are gathered from the members' own records, and the series may have further members that aren't given here. A pair of members is compared in the methods that have both. The methods disagree on it if two put it in opposite orders, each by more than any stated margin, and it's otherwise too close to tell if one is within that margin. Signs are counted likewise. A percentage is null where the mean size is within the margin. Agreement between methods doesn't show that they're right.", "quantities": [{"quantity": "the segregation energy from a deep layer to the lowest site in the outermost layer of the atoms that it replaces, with any cover left in place, in eV", "methods_and_checks": ["Plane-wave PAW DFT on slabs in the DFT code, with no zero-point terms. The structures were relaxed with r²SCAN+rVV10, and any other method is a single point on those. This sort of step missed our check against measurements. Against 6 measured segregation enthalpies on Si(001) and Ge(001), r²SCAN+rVV10 was off by 0.29 eV on average (53% of their mean size), and too low in 4. On the same structures the error was 0.30 eV (53%) in HSE06-D3(BJ), 0.26 eV (47%) in rev-vdW-DF2, 0.28 eV (51%) in RPBE. Of 9 differences over 0.3 eV between those cases, r²SCAN+rVV10 had the right sign in 8, and was off by 0.39 eV (72%) on average. The references are all one laboratory's, from growth that may not have reached equilibrium, and no compound was checked. RPBE has no dispersion term, so can put a state that dispersion binds, as it does a large adsorbed molecule, far too high. The methods' agreement is therefore also counted without it. "], "members": [{"member": "strained by −3.0% in its plane", "note": "The program warned of one of its states in HSE06-D3(BJ).", "r²SCAN+rVV10": 0.46, "HSE06-D3(BJ)": 0.47, "rev-vdW-DF2": 0.43, "RPBE": 0.43}, {"member": "strained by −1.5% in its plane", "note": "The program warned of one of its states in HSE06-D3(BJ).", "r²SCAN+rVV10": 0.43, "HSE06-D3(BJ)": 0.44, "rev-vdW-DF2": 0.41, "RPBE": 0.41}, {"member": "none", "note": "The program warned of one of its states in HSE06-D3(BJ).", "r²SCAN+rVV10": 0.38, "HSE06-D3(BJ)": 0.34, "rev-vdW-DF2": 0.38, "RPBE": 0.41}, {"member": "strained by +1.5% in its plane", "note": "The program warned of one of its states in HSE06-D3(BJ).", "r²SCAN+rVV10": 0.28, "HSE06-D3(BJ)": 0.27, "rev-vdW-DF2": 0.28, "RPBE": 0.27}, {"member": "strained by +3.0% in its plane", "note": "The program warned of one of its states in HSE06-D3(BJ).", "r²SCAN+rVV10": 0.24, "HSE06-D3(BJ)": 0.25, "rev-vdW-DF2": 0.24, "RPBE": 0.22}], "agreement": {"margin": 0.03, "all methods but RPBE": {"on_each_member's_sign": {"agree": 5, "disagree": 0}, "on_each_pair's_order": {"agree": 7, "disagree": 0, "too_close_to_tell": 3}}, "all methods": {"on_each_member's_sign": {"agree": 5, "disagree": 0}, "on_each_pair's_order": {"agree": 6, "disagree": 0, "too_close_to_tell": 4}}, "HSE06-D3(BJ) against r²SCAN+rVV10": {"on_each_member's_sign": {"agree": 5, "disagree": 0}, "on_each_pair's_order": {"agree": 8, "disagree": 0, "too_close_to_tell": 2}, "mean_difference": -0.004, "mean_absolute_difference_as_percent_of_the_mean_size": 4.5, "mean_absolute_difference_in_changes_between_members_as_percent_of_their_mean_size": 20.3}, "rev-vdW-DF2 against r²SCAN+rVV10": {"on_each_member's_sign": {"agree": 5, "disagree": 0}, "on_each_pair's_order": {"agree": 8, "disagree": 0, "too_close_to_tell": 2}, "mean_difference": -0.01, "mean_absolute_difference_as_percent_of_the_mean_size": 2.8, "mean_absolute_difference_in_changes_between_members_as_percent_of_their_mean_size": 13.6}, "RPBE against r²SCAN+rVV10": {"on_each_member's_sign": {"agree": 5, "disagree": 0}, "on_each_pair's_order": {"agree": 7, "disagree": 0, "too_close_to_tell": 3}, "mean_difference": -0.01, "mean_absolute_difference_as_percent_of_the_mean_size": 6.1, "mean_absolute_difference_in_changes_between_members_as_percent_of_their_mean_size": 22.0}}}, {"quantity": "the segregation energy from a deep layer to the lowest site in the second outermost layer of the atoms that it replaces, with any cover left in place, in eV", "methods_and_checks": ["Plane-wave PAW DFT on slabs in the DFT code, with no zero-point terms. The structures were relaxed with r²SCAN+rVV10, and any other method is a single point on those. This sort of step missed our check against measurements. Against 6 measured segregation enthalpies on Si(001) and Ge(001), r²SCAN+rVV10 was off by 0.29 eV on average (53% of their mean size), and too low in 4. On the same structures the error was 0.30 eV (53%) in HSE06-D3(BJ), 0.26 eV (47%) in rev-vdW-DF2, 0.28 eV (51%) in RPBE. Of 9 differences over 0.3 eV between those cases, r²SCAN+rVV10 had the right sign in 8, and was off by 0.39 eV (72%) on average. The references are all one laboratory's, from growth that may not have reached equilibrium, and no compound was checked. RPBE has no dispersion term, so can put a state that dispersion binds, as it does a large adsorbed molecule, far too high. The methods' agreement is therefore also counted without it. "], "members": [{"member": "strained by −3.0% in its plane", "note": "The program warned of one of its states in HSE06-D3(BJ).", "r²SCAN+rVV10": 0.06, "HSE06-D3(BJ)": 0.08, "rev-vdW-DF2": 0.04, "RPBE": 0.05}, {"member": "strained by −1.5% in its plane", "note": "The program warned of one of its states in HSE06-D3(BJ).", "r²SCAN+rVV10": 0.05, "HSE06-D3(BJ)": 0.07, "rev-vdW-DF2": 0.03, "RPBE": 0.05}, {"member": "none", "note": "The program warned of one of its states in HSE06-D3(BJ).", "r²SCAN+rVV10": 0.0, "HSE06-D3(BJ)": 0.0, "rev-vdW-DF2": 0.01, "RPBE": 0.01}, {"member": "strained by +1.5% in its plane", "note": "The program warned of one of its states in HSE06-D3(BJ).", "r²SCAN+rVV10": -0.05, "HSE06-D3(BJ)": -0.04, "rev-vdW-DF2": -0.05, "RPBE": -0.05}, {"member": "strained by +3.0% in its plane", "note": "The program warned of one of its states in HSE06-D3(BJ).", "r²SCAN+rVV10": -0.06, "HSE06-D3(BJ)": -0.04, "rev-vdW-DF2": -0.06, "RPBE": -0.07}], "agreement": {"margin": 0.03, "all methods but RPBE": {"on_each_member's_sign": {"agree": 3, "disagree": 0, "too_close_to_tell": 2}, "on_each_pair's_order": {"agree": 6, "disagree": 0, "too_close_to_tell": 4}}, "all methods": {"on_each_member's_sign": {"agree": 3, "disagree": 0, "too_close_to_tell": 2}, "on_each_pair's_order": {"agree": 6, "disagree": 0, "too_close_to_tell": 4}}, "HSE06-D3(BJ) against r²SCAN+rVV10": {"on_each_member's_sign": {"agree": 4, "disagree": 0, "too_close_to_tell": 1}, "on_each_pair's_order": {"agree": 8, "disagree": 0, "too_close_to_tell": 2}, "mean_difference": 0.014, "mean_absolute_difference_as_percent_of_the_mean_size": 31.8, "mean_absolute_difference_in_changes_between_members_as_percent_of_their_mean_size": 14.7}, "rev-vdW-DF2 against r²SCAN+rVV10": {"on_each_member's_sign": {"agree": 3, "disagree": 0, "too_close_to_tell": 2}, "on_each_pair's_order": {"agree": 6, "disagree": 0, "too_close_to_tell": 4}, "mean_difference": -0.006, "mean_absolute_difference_as_percent_of_the_mean_size": 22.7, "mean_absolute_difference_in_changes_between_members_as_percent_of_their_mean_size": 23.5}, "RPBE against r²SCAN+rVV10": {"on_each_member's_sign": {"agree": 4, "disagree": 0, "too_close_to_tell": 1}, "on_each_pair's_order": {"agree": 8, "disagree": 0, "too_close_to_tell": 2}, "mean_difference": -0.002, "mean_absolute_difference_as_percent_of_the_mean_size": 13.6, "mean_absolute_difference_in_changes_between_members_as_percent_of_their_mean_size": 14.7}}}, {"quantity": "the segregation energy from a deep layer to a bare top site, whose covering atom goes to the gas as half a molecule, in eV", "methods_and_checks": ["Plane-wave PAW DFT on slabs in the DFT code, with no zero-point terms. The structures were relaxed with r²SCAN+rVV10, and any other method is a single point on those. This sort of step missed our check against measurements. Against 6 measured segregation enthalpies on Si(001) and Ge(001), r²SCAN+rVV10 was off by 0.29 eV on average (53% of their mean size), and too low in 4. On the same structures the error was 0.30 eV (53%) in HSE06-D3(BJ), 0.26 eV (47%) in rev-vdW-DF2, 0.28 eV (51%) in RPBE. Of 9 differences over 0.3 eV between those cases, r²SCAN+rVV10 had the right sign in 8, and was off by 0.39 eV (72%) on average. The references are all one laboratory's, from growth that may not have reached equilibrium, and no compound was checked. RPBE has no dispersion term, so can put a state that dispersion binds, as it does a large adsorbed molecule, far too high. The methods' agreement is therefore also counted without it. "], "members": [{"member": "strained by −3.0% in its plane", "note": "The program warned of one of its states in HSE06-D3(BJ).", "r²SCAN+rVV10": -0.83, "HSE06-D3(BJ)": -0.88, "rev-vdW-DF2": -0.84, "RPBE": -0.94}, {"member": "strained by −1.5% in its plane", "note": "The program warned of one of its states in HSE06-D3(BJ).", "r²SCAN+rVV10": -0.87, "HSE06-D3(BJ)": -0.92, "rev-vdW-DF2": -0.87, "RPBE": -0.97}, {"member": "none", "note": "The program warned of one of its states in HSE06-D3(BJ).", "r²SCAN+rVV10": -0.9, "HSE06-D3(BJ)": -0.95, "rev-vdW-DF2": -0.9, "RPBE": -1.0}, {"member": "strained by +1.5% in its plane", "note": "The program warned of one of its states in HSE06-D3(BJ).", "r²SCAN+rVV10": -0.81, "HSE06-D3(BJ)": -0.77, "rev-vdW-DF2": -0.86, "RPBE": -1.05}, {"member": "strained by +3.0% in its plane", "note": "The program warned of one of its states in HSE06-D3(BJ).", "r²SCAN+rVV10": -0.63, "HSE06-D3(BJ)": -0.58, "rev-vdW-DF2": -0.7, "RPBE": -0.91}], "agreement": {"margin": 0.03, "all methods but RPBE": {"on_each_member's_sign": {"agree": 5, "disagree": 0}, "on_each_pair's_order": {"agree": 6, "disagree": 0, "too_close_to_tell": 4}}, "all methods": {"on_each_member's_sign": {"agree": 5, "disagree": 0}, "on_each_pair's_order": {"agree": 4, "disagree": 3, "too_close_to_tell": 3}}, "HSE06-D3(BJ) against r²SCAN+rVV10": {"on_each_member's_sign": {"agree": 5, "disagree": 0}, "on_each_pair's_order": {"agree": 8, "disagree": 0, "too_close_to_tell": 2}, "mean_difference": -0.012, "mean_absolute_difference_as_percent_of_the_mean_size": 5.9, "mean_absolute_difference_in_changes_between_members_as_percent_of_their_mean_size": 48.3}, "rev-vdW-DF2 against r²SCAN+rVV10": {"on_each_member's_sign": {"agree": 5, "disagree": 0}, "on_each_pair's_order": {"agree": 6, "disagree": 0, "too_close_to_tell": 4}, "mean_difference": -0.026, "mean_absolute_difference_as_percent_of_the_mean_size": 3.2, "mean_absolute_difference_in_changes_between_members_as_percent_of_their_mean_size": 31.7}, "RPBE against r²SCAN+rVV10": {"on_each_member's_sign": {"agree": 5, "disagree": 0}, "on_each_pair's_order": {"agree": 4, "disagree": 2, "too_close_to_tell": 4}, "mean_difference": -0.166, "mean_absolute_difference_as_percent_of_the_mean_size": 20.5, "mean_absolute_difference_in_changes_between_members_as_percent_of_their_mean_size": 83.3}}}]}